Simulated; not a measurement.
{"formula": "LaZr3", "space_group": "P4/mmm", "property": "orbital make-up of the electronic states", "method": {"name": "r²SCAN, with Löwdin's projections of the states", "program": "our DFT code", "known_error": "In our tests on 61 crystals, our DFT code and VASP agreed within 0.05 eV on a centre and 1 point on a share nine times in ten, but another choice of orbitals often changes a share by 10 to 60% of itself, and typically moves a centre by 0.1 eV, or by 0.3 for an early metal's d and 0.7 for a metal's p."}, "notes": ["Our DFT code projects the states on free atoms' orbitals, made orthogonal by Löwdin's method, and our own script averages over energy, so counts and shares are approximate.", "A shell's centre is the mean energy of the middle 80% of its filled states, over all its element's atoms, and its marks are the means around their 10% and 90% points. Its count includes its share of the bonds, so a formally empty shell has one too.", "Energies are from the Fermi level, and states are counted down to −12 eV, or −17 for La 5d and Zr 4d. A shell may have gaps between its marks, so its centre is a mean and needn't be a level. Weight in a distant band can pull a mark far out, and the centre too.", "Densities of states are of both spins, and are converged to about 5%, except beside narrow peaks and in dips. Those at the Fermi level are averaged over about 0.1 eV, so beside a steep edge they take in its tail.", "The rest of the states lies in shells that aren't named, such as most elements' outer s, or in no orbital, as between the atoms. Most metals' empty p shells aren't projected on, so their neighbours' counts and shares take in part of that weight.", "The d shell of La is wide enough to take in part of the neighbours' states, so its weight in the filled states and at the Fermi level can be too high.", "The f shell of La is empty in the free atom, so its count is mixed in from other states, and its weight in the filled states and at the Fermi level depends much on the projection."], "values": {"filled_shells": {"La 5d": {"electrons_per_atom": 2.6, "centre_eV": -1.26, "lower_mark_eV": -2.7, "upper_mark_eV": -0.2}, "La 4f": {"electrons_per_atom": 0.2, "centre_eV": -0.68, "lower_mark_eV": -1.9, "upper_mark_eV": -0.1}, "Zr 4d": {"electrons_per_atom": 3.0, "centre_eV": -1.32, "lower_mark_eV": -2.5, "upper_mark_eV": -0.3}}, "states_at_the_fermi_level_per_eV_per_atom": 1.29, "mean_states_per_eV_per_atom_in_ranges_from_the_fermi_level": {"−1.5 to 0 eV": 1.34, "−0.3 to 0 eV": 1.2, "0 to 0.3 eV": 1.45, "0 to 1.5 eV": 1.58}, "shares_at_the_fermi_level_percent": {"Zr 4d": 61, "La 5d": 23, "La 4f": 4, "the rest": 12}, "states_at_the_fermi_level_per_eV_per_atom_of_its_element": {"La 5d": 1.18, "La 4f": 0.19, "Zr 4d": 1.06}}, "structure": {"cell": {"a": 3.238, "c": 9.984}, "sites": [["La", "1a", 0, 0, 0], ["Zr", "1b", 0, 0, 0.5], ["Zr", "2h", 0.5, 0.5, 0.2796]], "relaxed_in": "r²SCAN", "starting_structure": "a calculated one from the Alexandria database"}, "ground_state": {"method": "r²SCAN", "program": "our DFT code", "energy_above_hull_meV_per_atom": 132, "magnetic_order": "none"}, "notes_on_the_results": {"notes": ["Within 1.5 eV of the Fermi level the density of states, per eV and atom and averaged over about 0.1 eV, is highest (2.08) at +1.45 eV. Within 1.5 eV of the Fermi level it is lowest (1.09) at −0.30 eV."]}, "run_times": {"this_property": ["Our DFT code, r²SCAN single point with density of states (4 atoms, 484 k-points, 2,800-point k-mesh for the density of states): 15 s on 4 vCPUs (AMD EPYC)."]}}